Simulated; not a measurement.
{"formula": "BeAlB", "space_group": "F-43m", "property": "Seebeck coefficient against doping and temperature", "of": {"carriers": "holes"}, "method": {"name": "Boltzmann equation at a constant relaxation time, on r²SCAN's bands with spin–orbit coupling", "program": "The DFT code and BoltzTraP2 26.3.1", "known_error": "In our tests on six undoped semimetals at 300 K, it had the wrong sign in four, and missed the measured coefficients by 9 to 177 μV/K. In later tests with the DFT code on ScAs and WSi₂, whose bands overlap by over 1 eV, it had the right signs, and missed their small coefficients by up to 7 μV/K. In our tests on 18 doped crystals with gaps under 1 eV in r²SCAN, it missed 76 measured coefficients by 24 μV/K in the median, and nine in ten by under 100."}, "notes": ["BoltzTraP2 interpolated the bands from 262 k-points that symmetry leaves distinct, and misses further points near the edges by about 2 meV.", "Each mass is that of one parabolic band with as many holes and the same conductivity or Seebeck coefficient. Those are of the holes alone, and count the undoped crystal's own among them.", "While one sign of carrier conducts, the coefficient depends on how the relaxation time changes with energy, and not on its length. The second set of values has scattering in proportion to the density of states, which in doped crystals missed measurements by more, nearly always falling short, and sometimes had the wrong sign.", "The highest power factor is sought among the dopings of 10¹⁷ to 10²¹ per cm³ that give the coefficient the carriers' own sign, and leave the Fermi level within 0.5 eV of the gap.", "Doping only moves the Fermi level in the static crystal's bands, which is crude at 10²¹ per cm³. Phonon drag and polarons are left out, and whether the crystal can be so doped or so heated isn't calculated."], "caution": "Some of these results are doubtful; see the notes after them.", "structure": {"cell": {"a": 4.95}, "sites": [["Be", "4a", 0, 0, 0], ["Al", "4b", 0.5, 0.5, 0.5], ["B", "4c", 0.25, 0.25, 0.25]], "relaxed_in": "r²SCAN", "starting_structure": "a calculated one from the Materials Project"}, "values": {"net_doping_per_cm3": [1e+18, 1e+19, 1e+20, 1e+21], "seebeck_coefficient_microvolt_per_K": {"300 K": [29, 66, 129, 33], "600 K": [22, 36, 123, 66], "900 K": [19, 26, 89, 93]}, "seebeck_coefficient_with_scattering_by_density_of_states_microvolt_per_K": {"300 K": [-53, -35, 74, 21], "600 K": [-49, -42, 27, 43], "900 K": [-42, -39, -1, 60]}, "conductivity_over_relaxation_time_1e18_per_ohm_m_s": {"300 K": [3.5, 3.6, 9.3, 76], "600 K": [9.1, 9.1, 12, 75], "900 K": [16, 16, 18, 74]}, "undoped_seebeck_coefficient_microvolt_per_K": {"300 K": 25, "600 K": 21, "900 K": 18}, "undoped_seebeck_coefficient_with_scattering_by_density_of_states_microvolt_per_K": {"300 K": -55, "600 K": -49, "900 K": -42}, "undoped_conductivity_over_relaxation_time_1e18_per_ohm_m_s": {"300 K": 3.4, "600 K": 9.1, "900 K": 16}, "undoped_carriers_of_each_sign_per_cm3": {"300 K": 1.8e+19, "600 K": 4.9e+19, "900 K": 9.1e+19}, "fermi_level_below_the_valence_band_top_eV": {"300 K": [-0.01, -0.01, 0.05, 0.28], "600 K": [-0.03, -0.02, 0.03, 0.28], "900 K": [-0.04, -0.04, 0.01, 0.26]}, "conductivity_mass_in_electron_masses": {"300 K": [0.31, 0.31, 0.32, 0.37], "600 K": [0.33, 0.33, 0.33, 0.38], "900 K": [0.35, 0.35, 0.35, 0.38]}, "seebeck_mass_in_electron_masses": {"300 K": [1.3, 1.3, 1.2, 1.1], "600 K": [1.2, 1.2, 1.2, 1.1], "900 K": [1.2, 1.2, 1.2, 1.1]}, "highest_power_factor_over_relaxation_time_1e10_W_per_m_K2_s": {"300 K": 16, "600 K": 40, "900 K": 66}, "doping_at_that_power_factor_per_cm3": {"300 K": 2e+20, "600 K": 4e+20, "900 K": 7e+20}, "seebeck_coefficient_at_that_power_factor_microvolt_per_K": {"300 K": 108, "600 K": 108, "900 K": 108}, "gap_of_these_bands_eV": 0.0}, "ground_state": {"method": "r²SCAN", "program": "dft", "energy_above_hull_meV_per_atom": 0, "magnetic_order": "none"}, "notes_on_the_results": {"notes": ["The undoped crystal's own electrons and holes change the coefficient by 10 μV/K or more up to 10²⁰ per cm³ at 300 K, up to 10²⁰ at 600 K and up to 10²⁰ at 900 K, and the second set's often at heavier doping and lower temperature too. Those values hang on the gap, and on giving electrons and holes the same relaxation time. r²SCAN can close a real gap. HSE06 gives these bands a gap of 0.24 eV.", "The bands have next to no gap or overlap, against a gap or overlap of under 0.05 eV without spin–orbit coupling. A narrow gap or an overlap can change much with the method, and these results with it.", "Within 0.3 eV of their top, the valence bands have maxima at Γ (one valley, shared by 3 bands).", "If the real crystal has a gap, even HSE06 may leave it too narrow or closed, since the structure was relaxed without one, which can move the bonds that set it.", "The undoped values hang on the gap, and the coefficient above all on the assumption that electrons and holes have the same relaxation time. At 300, 600 and 900 K the two sets disagree even in its sign, so the bands alone don't settle it.", "The remaining notes are on the crystal's structure and ground state.", "The ground state's bands, in r²SCAN, touch or overlap only slightly, and that functional can close a real gap."]}, "run_times": {"this_property": ["r²SCAN+SOC single point with band energies, 4 runs (3 atoms, 12×12×12 k-mesh): from 6 s (bands at 56 k-points) to 8 s (bands at 99 k-points) on 4 vCPUs (Intel Xeon), summing to 29 s.", "BoltzTraP2, band interpolation and Boltzmann transport (3 atoms, 10 bands, 262 irreducible k-points): 39 s on 4 vCPUs (AMD EPYC).", "BoltzTraP2, band interpolation and search for valleys (3 atoms, 10 bands, 262 irreducible k-points): 49 s on 4 vCPUs (AMD EPYC).", "Together these used 7.8 vCPU-minutes."]}}